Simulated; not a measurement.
{"formula": "InAs", "space_group": "P4_2/mnm", "property": "band gap under pressure", "method": {"name": "r²SCAN+rVV10, from cells of slightly less and more volume with the shape and atoms relaxed, at 0 K", "program": "dft", "known_error": "In our tests of r²SCAN on nine mostly stiff crystals without moments, the gap's dE/d ln V was on average 1.0 eV from the measured one and its dE/dP 7 meV per GPa, though a soft crystal's error per GPa can be many times that."}, "caution": "Some of these results are doubtful; see the notes after them.", "values": {"gap_slope_with_pressure_meV_per_GPa": 95.1, "gap_slope_with_log_volume_eV": -5.21, "least_direct_gap_slope_with_log_volume_eV": -5.19, "hydrostatic_bulk_modulus_GPa": 54.8}, "measured": ["Measured on InAs (F-43m): bulk modulus 58 GPa (300 K).", "Measured on InAs (F-43m): bulk modulus 57.94 GPa.", "Measured on InAs (F-43m): bulk modulus 58 GPa.", "Measured on InAs (zincblende, F-43m): pressure slope of the gap 98 meV/GPa (direct gap).", "Measured on InAs (F-43m): pressure slope of the gap 100 meV/GPa (direct gap).", "Measured on InAs (zincblende, F-43m): pressure slope of the gap 100 meV/GPa (300 K)."], "structure": {"cell": {"a": 7.416, "c": 4.312}, "sites": [["In", "4f", 0.1775, 0.1775, 0], ["As", "4g", 0.1816, 0.8184, 0]], "relaxed_in": "r²SCAN+rVV10", "starting_structure": "a calculated one from the Alexandria database"}, "ground_state": {"method": "r²SCAN+rVV10", "program": "dft", "energy_above_hull_meV_per_atom": 78, "band_gap_eV": 0.26, "magnetic_order": "none"}, "notes_on_the_results": {"notes": ["With 1% less and more volume (steps of 0.01 in ln V), and the shape and atoms relaxed, the pressure changes by +0.56 and −0.54 GPa, which is a bulk modulus of 54.8 GPa. Each 1% of volume changes a by 0.38% and c by 0.23%.", "The r²SCAN+rVV10 gap changes by +52 meV when squeezed and by −52 meV when stretched, so dE/d ln V is −5.21 eV and dE/dP is 95.1 meV per GPa.", "The least direct gap changes by +52 meV when squeezed and by −52 meV when stretched, so its dE/d ln V is −5.19 eV and its dE/dP is 94.7 meV per GPa.", "Its elastic constants didn't settle whether the structure is mechanically stable, and these results are for it with its symmetry kept.", "The remaining notes are on the crystal's structure and ground state.", "The crystal lies 78 meV per atom above another structure of this formula, a measured one (COD 1537448) in space group F-43m.", "In r²SCAN+rVV10, a gap as narrow as this crystal's is often half the real one, or less."]}, "run_times": {"this_property": ["r²SCAN+rVV10 relaxation in a fixed cell, 5 runs (8 atoms, 160 k-points): from 3 s (1 step) to 19 s (3 steps) on 16 vCPUs, summing to 44 s.", "r²SCAN+rVV10 single point with band energies, 3 runs (8 atoms, 90 k-points, bands at 79 k-points): 6 to 12 s each on 16 vCPUs (Intel Xeon), summing to 24 s.", "Together these used 18 vCPU-minutes."]}}